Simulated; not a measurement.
{"formula": "K3Pu2SbTe6", "space_group": "C2/m", "property": "band gap", "method": {"name": "HSE06, without phonons or spin–orbit coupling", "program": "dft", "known_error": "We have no test on such magnets, and in our tests on four magnetic dioxides of actinides HSE06 missed the measured gap by 0.3 eV on average."}, "notes": ["Whether the gap is direct is judged in the zone of the magnetic cell, which is twice as large as the crystal's primitive cell and folds its bands.", "Spin–orbit coupling, which is left out, splits a partly filled f shell, and may change this gap markedly.", "The remaining notes are on the crystal's structure and ground state.", "A partly filled 5f shell has several states in r²SCAN, and a calculation can end in one that is up to 0.1 eV per atom above the lowest, with another gap and another ranking of the magnetic orders.", "r²SCAN+rVV10 can choose the wrong magnetic order, or give one to a crystal that really has none."], "caution": "The crystal's structure or ground state is in some doubt; see the notes after the results.", "values": {"band_gap_eV": 1.96, "gap_type": "indirect, but nearly direct", "least_direct_gap_eV": 1.97, "band_gap_with_spin_orbit_eV": null}, "structure": {"cell": {"a": 7.937, "b": 13.633, "c": 8.452, "beta": 108.15}, "sites": [["K", "2a", 0, 0, 0], ["K", "4g", 0, 0.3327, 0], ["Pu", "4h", 0, 0.1667, 0.5], ["Sb", "2d", 0, 0.5, 0.5], ["Te", "4i", 0.2438, 0, 0.7109], ["Te", "8j", 0.2338, 0.3361, 0.7122]], "relaxed_in": "r²SCAN+rVV10", "starting_structure": "a calculated one from the Alexandria database"}, "ground_state": {"method": "r²SCAN+rVV10", "program": "dft", "energy_above_hull_meV_per_atom": 4, "band_gap_eV": 0.74, "band_gap_with_spin_orbit_eV": 0.7, "magnetic_order": "antiferromagnetic"}, "notes_on_the_results": {"notes": ["HSE06 with spin–orbit coupling isn't set up here for magnets. The change that the coupling makes in r²SCAN+rVV10 would leave a gap of 1.93 eV, but what it does to this partly filled shell there needn't hold in HSE06.", "The remaining notes are on the crystal's structure and ground state.", "The ground state's moments on plutonium are the spins alone, without the orbital moments that spin–orbit coupling brings. The real moments on plutonium, and their order, may be quite different, or they may vanish.", "The ground state's band edges weren't searched for again with spin–orbit coupling, so its gap with that may be too wide."]}, "run_times": {"this_property": ["HSE06 single point with band energies, 2 runs (24 atoms, 8 k-points, bands at 4 k-points, spin-polarised): 89 min to 1.8 h each on 32 vCPUs (Intel Xeon).", "PBEsol+U single point, 2 runs (24 atoms, 4 k-points, spin-polarised): 37 s to 14 min each on 4 vCPUs (Intel Xeon).", "PBEsol+U search for the lowest filling of the orbitals (24 atoms, 4 k-points, spin-polarised, light settings): 13 min on 4 vCPUs (Intel Xeon).", "Together these used 107 vCPU-hours."]}}